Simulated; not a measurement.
{"formula": "Ti3Sn2O10", "space_group": "Cmm2", "property": "electronic permittivity and Born charges", "method": {"name": "HSE06 perturbation theory, with the ions held, on the structure from r²SCAN", "program": "dft", "known_error": "In our tests of HSE06 on 19 crystals without moments, the electronic permittivity was typically 2% from the measured one, and at worst 35% too low."}, "notes": ["The indices and the reflectance, at normal incidence, hold well below the gap and above the vibrations, and the polarisability is by Clausius and Mossotti's relation. A single permittivity is a mean over directions, and the single index and the reflectance follow from the mean electronic permittivity. The principal indices are listed lowest first, and the birefringence is their spread.", "Tensors have x along a and y in the plane of a and b, and a Born tensor is that of the atom at its site's listed position, with a row for each direction of the field. An element's sites are numbered in the structure's order.", "The values leave out spin–orbit coupling.", "The remaining notes are on the crystal's structure and ground state.", "The gap in r²SCAN is typically 20 to 30% too narrow, by our tests."], "caution": "Some of these results are doubtful; see the notes after them.", "structure": {"cell": {"a": 6.591, "b": 6.597, "c": 15.296}, "sites": [["Ti", "2a", 0, 0, 0], ["Ti", "2a", 0, 0, 0.192], ["Ti", "2a", 0, 0, 0.3916], ["Ti", "2a", 0, 0, 0.591], ["Ti", "2b", 0, 0.5, 0.0917], ["Ti", "2b", 0, 0.5, 0.6894], ["Sn", "2a", 0, 0, 0.791], ["Sn", "2b", 0, 0.5, 0.2893], ["Sn", "2b", 0, 0.5, 0.4926], ["Sn", "2b", 0, 0.5, 0.8946], ["O", "4d", 0.297, 0, 0.3909], ["O", "4d", 0.2999, 0, 0.1869], ["O", "4d", 0.2999, 0, 0.5951], ["O", "4d", 0.3011, 0, 0.9993], ["O", "4d", 0.3088, 0, 0.7879], ["O", "4e", 0, 0.1876, 0.2906], ["O", "4e", 0, 0.1877, 0.4907], ["O", "4e", 0, 0.1913, 0.8978], ["O", "4e", 0, 0.1941, 0.0935], ["O", "4e", 0, 0.1994, 0.6858]], "relaxed_in": "r²SCAN", "starting_structure": "a calculated one from the Materials Project"}, "values": {"electronic_permittivity": 5.04, "refractive_index": 2.25, "principal_refractive_indices": [2.169, 2.226, 2.34], "birefringence": 0.171, "reflectance_below_the_gap": 0.147, "electronic_polarisability_Å3_per_formula_unit": 22.8, "electronic_permittivity_tensor": [[4.95, 0, 0], [0, 4.7, 0], [0, 0, 5.47]], "born_charges_e": [{"site": "Ti1", "mean": 6.03, "tensor": [[6.59, 0, 0], [0, 4.94, 0], [0, 0, 6.55]]}, {"site": "Ti2", "mean": 5.86, "tensor": [[6.57, 0, 0], [0, 4.32, 0], [0, 0, 6.69]]}, {"site": "Ti3", "mean": 5.87, "tensor": [[6.2, 0, 0], [0, 3.96, 0], [0, 0, 7.45]]}, {"site": "Ti4", "mean": 6.04, "tensor": [[6.54, 0, 0], [0, 5.07, 0], [0, 0, 6.53]]}, {"site": "Ti5", "mean": 6.18, "tensor": [[6.27, 0, 0], [0, 6.6, 0], [0, 0, 5.67]]}, {"site": "Ti6", "mean": 6.22, "tensor": [[5.52, 0, 0], [0, 6.65, 0], [0, 0, 6.48]]}, {"site": "Sn1", "mean": 4.69, "tensor": [[4.84, 0, 0], [0, 3.71, 0], [0, 0, 5.52]]}, {"site": "Sn2", "mean": 4.72, "tensor": [[4.31, 0, 0], [0, 5.2, 0], [0, 0, 4.66]]}, {"site": "Sn3", "mean": 4.72, "tensor": [[4.29, 0, 0], [0, 5.19, 0], [0, 0, 4.7]]}, {"site": "Sn4", "mean": 4.63, "tensor": [[3.56, 0, 0], [0, 4.77, 0], [0, 0, 5.57]]}, {"site": "O1", "mean": -2.58, "tensor": [[-4.07, 0, 0.01], [0, -1.36, 0], [0.03, 0, -2.3]]}, {"site": "O2", "mean": -2.81, "tensor": [[-4.49, 0, 0.75], [0, -1.33, 0], [0.58, 0, -2.61]]}, {"site": "O3", "mean": -2.82, "tensor": [[-4.43, 0, -0.74], [0, -1.34, 0], [-0.62, 0, -2.7]]}, {"site": "O4", "mean": -2.83, "tensor": [[-4.49, 0, -0.69], [0, -1.33, 0], [-0.51, 0, -2.67]]}, {"site": "O5", "mean": -2.6, "tensor": [[-3.12, 0, 0.57], [0, -1.4, 0], [0.64, 0, -3.27]]}, {"site": "O6", "mean": -2.75, "tensor": [[-1.35, 0, 0], [0, -3.25, -0.05], [0, 0.01, -3.64]]}, {"site": "O7", "mean": -2.76, "tensor": [[-1.34, 0, 0], [0, -3.3, -0.02], [0, -0.11, -3.63]]}, {"site": "O8", "mean": -2.56, "tensor": [[-1.41, 0, 0], [0, -3.02, 0.48], [0, 0.57, -3.25]]}, {"site": "O9", "mean": -2.94, "tensor": [[-1.31, 0, 0], [0, -4.43, -0.16], [0, -0.06, -3.08]]}, {"site": "O10", "mean": -2.84, "tensor": [[-1.34, 0, 0], [0, -4.45, -0.67], [0, -0.63, -2.74]]}]}, "ground_state": {"method": "r²SCAN", "program": "dft", "energy_above_hull_meV_per_atom": 36, "magnetic_order": "none"}, "notes_on_the_results": {"notes": ["The structure's stability wasn't tested in HSE06. In r²SCAN a vibration at Γ is imaginary, at 73i cm⁻¹."]}, "run_times": {"this_property": ["HSE06 single point (30 atoms, 16 k-points): 31 s on 16 vCPUs (AMD EPYC).", "HSE06 DFPT permittivity and Born charges with their ground state (30 atoms, 16 k-points, further k-points of its own for the field's response): 92 s on 16 vCPUs (AMD EPYC).", "Together these used 33 vCPU-minutes."]}}